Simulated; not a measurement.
{"formula": "BaNiHfS3", "space_group": "Cmcm", "property": "band gap", "method": {"name": "HSE06, without phonons or spin–orbit coupling, but for the values that name the coupling", "program": "dft", "known_error": "In our tests on eight compounds of Cr, Fe, Co or Ni without moments, HSE06's gap was always wider than the measured one, by 0.5 to 2.3 eV, about as much as it lay above plain r²SCAN's."}, "notes": ["The change that spin–orbit coupling makes to the gap is from HSE06 made self-consistent with it.", "Coordinates of k are in the reciprocal axes of the conventional cell."], "caution": "The crystal's structure or ground state is in some doubt; see the notes after the results.", "values": {"band_gap_eV": 0.39, "gap_type": "indirect, but nearly direct", "valence_top_at": "Γ", "conduction_bottom_at": "zone-boundary point k = (0, 1, 0)", "least_direct_gap_eV": 0.41, "least_direct_gap_at": "Γ", "band_gap_with_spin_orbit_eV": 0.4, "least_direct_gap_with_spin_orbit_eV": 0.42}, "structure": {"cell": {"a": 3.769, "b": 13.537, "c": 9.584}, "sites": [["Ba", "4c", 0, 0.2587, 0.25], ["Ni", "4c", 0, 0.5319, 0.25], ["Hf", "4a", 0, 0, 0], ["S", "4c", 0, 0.9382, 0.25], ["S", "8f", 0, 0.3734, 0.5561]], "relaxed_in": "r²SCAN", "starting_structure": "a calculated one from the Alexandria database"}, "ground_state": {"method": "r²SCAN", "program": "dft", "energy_above_hull_meV_per_atom": 54, "band_gap_eV": 0.0, "band_gap_with_spin_orbit_eV": 0.0, "magnetic_order": "none"}, "notes_on_the_results": {"notes": ["The remaining notes are on the crystal's structure and ground state.", "The ground state's bands, in r²SCAN, touch or overlap only slightly, and that functional can close a real gap."]}, "run_times": {"this_property": ["HSE06 single point with band energies, 6 runs (12 atoms): from 19 s (24 k-points, bands at 4 k-points) to 36 s (81 k-points, bands at 5 k-points) on 16 vCPUs (AMD EPYC), summing to 2.6 min.", "HSE06 single point, 3 runs (12 atoms): from 13 s (24 k-points) to 28 s (81 k-points) on 16 vCPUs (AMD EPYC), summing to 62 s.", "HSE06+SOC single point with band energies, 2 runs (12 atoms, 48 k-points): 2.1 min (bands at 2 k-points) and 2.4 min (bands at 4 k-points) on 32 vCPUs (AMD EPYC).", "Together these used 3.4 vCPU-hours."]}}